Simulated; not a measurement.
{"formula": "CH3NH3F", "space_group": "R3m", "property": "relaxed structure and formation energy", "method": {"name": "r²SCAN+rVV10", "program": "dft", "known_error": "On molecular and organic crystals with hydrogen in our tests, none with a Hubbard U, it put 14 formation energies 0.1 eV per atom below their measured enthalpies, and made volumes 5% too small, on average. Its competing phases and elements may have used any of our builds. Put on one zero, their energies agreed within 0.13 meV per atom in nine of ten, but about one magnetic run in fifty ended in another state."}, "notes": ["A learned potential took the relaxation's first steps, and DFT finished it. No distortion of lower symmetry was looked for, except any that an order of spins or orbitals brings, so the crystal may be unstable against one.", "The hull is built from a list of measured and predicted phases of these elements, in the same method. Most of those were relaxed by a learned potential and then loosely by DFT, which in a few left the potential's cell as it was.", "The formation energy leaves out zero-point energy, which matters with so much hydrogen, and in our tests those of compounds rich in N–H bonds lay 0.06 to 0.19 eV per atom below their measured enthalpies.", "The cohesive energy is relative to free atoms, and not to free molecules.", "An organic compound can lie far above the hull and still keep, since its bonds change only over high barriers.", "A label such as H1 counts that element's sites, in the structure's order.", "The formation energy is relative to graphite, H₂ molecules, N₂ molecules and F₂ molecules.", "In a crystal of molecules, the gap in r²SCAN+rVV10 was typically 35 to 45% narrower than by G₀W₀ in our tests."], "caution": "Some of these results are doubtful; see the notes after them.", "structure": {"cell": {"a": 4.421, "c": 12.953}, "sites": [["C", "3a", 0, 0, 0], ["H", "9b", 0.1291, 0.8709, 0.141], ["H", "9b", 0.1995, 0.8005, 0.638], ["N", "3a", 0, 0, 0.1143], ["F", "3a", 0, 0, 0.5013]], "relaxed_in": "r²SCAN+rVV10", "before_relaxation": {"source": "a calculated one from the Open Quantum Materials Database", "space_group": "R3m", "cell": {"a": 4.28, "c": 12.978}, "sites": [["C", "3a", 0, 0, 0], ["H", "9b", 0.1339, 0.8661, 0.1414], ["H", "9b", 0.1944, 0.8056, 0.6377], ["N", "3a", 0, 0, 0.1135], ["F", "3a", 0, 0, 0.51]]}}, "values": {"formation_energy_eV_per_atom": -0.641, "energy_above_hull_meV_per_atom": 72, "cohesive_energy_eV_per_atom": 3.69, "band_gap_eV": 6.64, "gap_is_direct": false, "least_direct_gap_eV": 7.04, "density_g_per_cm3": 1.16, "volume_Å3_per_atom": 8.12, "magnetic_order": "none", "dimensions_of_bonding": 0, "is_polar": true, "nearest_neighbours_Å": {"H–N": 1.05, "C–H": 1.09, "H–F": 1.6}, "neighbours": {"C": "3 H at 1.09 Å and 1 N at 1.48 Å", "H1": "1 N at 1.05 Å, facing 1 F at 1.60 Å (N–H···F 173°)", "H2": "1 C at 1.09 Å", "N": "3 H at 1.05 Å and 1 C at 1.48 Å", "F": "3 H at 1.60 Å"}, "lowest_mixture_of_other_formulas": [{"formula": "NH4F", "space_group": "P-43m", "share_of_atoms": 0.667, "formation_energy_eV_per_atom": -0.962, "structure_is_from": "our own calculations"}, {"formula": "CH4", "space_group": "I-43m", "share_of_atoms": 0.278, "formation_energy_eV_per_atom": -0.258, "structure_is_from": "the Materials Project"}, {"formula": "C", "share_of_atoms": 0.056}], "energy_above_that_mixture_meV_per_atom": 72}, "notes_on_the_results": {"notes": ["The strongest bonds, judged by their lengths, form separate CH₃NH₃ groups and single F atoms, and the shortest contact between those is H–F at 1.60 Å. Between atoms other than H it is N–F at 2.65 Å.", "The NH₄F in the mixture lies 11 meV per atom below a measured form, which is in space group P6_3mc (COD 2107259).", "Learned potentials relaxed some other structures of this formula and put them higher, and DFT didn't calculate them, so one may still be lower.", "No moments survive from a start with parallel spins.", "The band gap is indirect, from the zone-boundary point k = (0.5, 0, 0.5) to Γ. The least direct gap lies at a point near k = (0.03, 0, 0.91). Here k is in the reciprocal axes of the conventional cell."]}, "run_times": {"relaxation_and_ground_state": ["r²SCAN+rVV10 single point (9 atoms, 5×5×5 k-mesh, spin-polarised): 9 s on 4 vCPUs (Intel Xeon).", "r²SCAN+rVV10 relaxation (9 atoms, 5×5×5 k-mesh, 9 steps): 14 s on 4 vCPUs (Intel Xeon).", "r²SCAN+rVV10 relaxation (9 atoms, 675 k-points, 2 steps): 6 s on 16 vCPUs (Intel Xeon).", "r²SCAN+rVV10 single point with band energies, 4 runs (9 atoms, 5×5×5 k-mesh): from 6 s to 9 s (both of those: bands at 15 k-points) on 4 vCPUs (Intel Xeon), summing to 32 s.", "Together these used 5.3 vCPU-minutes."]}}